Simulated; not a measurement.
{"formula": "Ca8Al2Sn", "space_group": "Immm", "property": "Mössbauer parameters", "of": {"nucleus": "119Sn"}, "method": {"name": "r²SCAN", "program": "dft", "known_error": "In our tests its isomer shifts missed 27 measured ones by 0.12 mm/s on average, and its splittings were typically a quarter off, and too large for tin(II)."}, "notes": ["The parameters are for atoms at rest. Velocities are for the γ ray of 23.87 keV. The splitting has the sign of eQVzz, for the excited level's tabulated quadrupole moment Q of −132 mb (Stone, IAEA, INDC(NDS)-0833, 2021).", "The hyperfine field rests on the calculated magnetic order, leaves out its orbital and dipolar parts, and isn't given as a value. At Sb in Pd₂MnSb it was 15% too large (Phys. Rev. C 13, OSTI 7362589).", "The isomer shift is against CaSnO₃ or SnO₂, from the density at the nucleus by a straight line that is fitted to the measured shifts of 27 sites. How well it ranks similar crystals hasn't been tested.", "Spin–orbit coupling is left out, which can move the gradients at and beside Sn. In our tests it moved some heavy elements' by next to nothing, and Bi's in Bi₂Se₃ by over half.", "The gradients are those of the magnetic state, whose order, uneven filling of the orbitals or slight distortion can give a site a gradient or an asymmetry that the structure's symmetry forbids."], "caution": "The crystal's structure or ground state is in some doubt; see the notes after the results.", "values": {"sites": {"Sn": {"isomer_shift_mm_per_s": 1.77, "quadrupole_splitting_mm_per_s": -0.58, "Vzz_1e21_V_per_m2": 6.95, "asymmetry": 0.16, "Vzz_axis": "along a", "contact_hyperfine_field_T": null}}}, "structure": {"cell": {"a": 5.32, "b": 8.116, "c": 16.053}, "sites": [["Ca", "4g", 0, 0.2953, 0], ["Ca", "4i", 0, 0, 0.1616], ["Ca", "8l", 0, 0.222, 0.3451], ["Al", "4j", 0.5, 0, 0.3132], ["Sn", "2b", 0, 0.5, 0.5]], "relaxed_in": "r²SCAN", "starting_structure": "a calculated one from the Alexandria database"}, "ground_state": {"method": "r²SCAN", "program": "dft", "energy_above_hull_meV_per_atom": 68, "magnetic_order": "ferromagnetic", "kind_of_order_is_decided_in_this_method": false}, "notes_on_the_results": {"notes": ["At Sn the calculation gives a contact hyperfine field of +3.2 T, counted as positive along the crystal's net spin moment.", "By Löwdin's projections, Sn's valence shell holds 1.46 s and 3.65 p electrons, of which the p orbital along the axis of Vzz holds 1.18 electrons, and the two across it 1.24 each on average. These counts move charge from anions to cations, so they compare only between sites with like neighbours, and to about 0.03 electron. In our tests an imbalance of under 0.2 electron followed the gradient poorly. In a few test crystals an s electron was worth about +3.6 mm/s of shift, and a p electron −0.4.", "The remaining notes are on the crystal's structure and ground state.", "The magnetic order is undecided, since a rougher run with opposed spins, which are slight within the atomic spheres, ended near or below parallel spins and wasn't followed up. DFT often gives a metal weak moments that the real one lacks, so this one's may not be real."]}, "run_times": {"this_property": ["r²SCAN single point with electric field gradients, 2 runs (11 atoms, spin-polarised): 29 s (240 k-points) and 45 s (540 k-points) on 16 vCPUs (AMD EPYC).", "r²SCAN single point (11 atoms, 240 k-points, spin-polarised): 41 s on 16 vCPUs (AMD EPYC).", "Together these used 31 vCPU-minutes."]}}